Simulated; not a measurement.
{"formula": "SbF3", "space_group": "P4/nmm", "property": "Bader charges", "method": {"name": "r²SCAN+rVV10, with Bader's analysis of the density", "program": "our DFT code", "known_error": "In our tests on over 100 crystals, our DFT code's and VASP's mean charges of an element differed by 0.01 e in the median, and by about 0.3 e at most, in perchlorates, where our DFT code's match a calculation with all the electrons."}, "notes": ["A Bader charge is not an oxidation state: in a salt it's usually smaller, and in an alloy it also counts how the atoms share the space.", "Our own script averages the atoms' charges, and gives any maximum of the density on a bond between two like atoms of a non-metal or metalloid to those atoms.", "The values leave out spin–orbit coupling.", "The remaining notes are on the crystal's structure and ground state.", "The gap of a halide in r²SCAN+rVV10 is typically 25 to 35% too narrow, by our tests.", "With spin–orbit coupling a gap in r²SCAN+rVV10 is usually too narrow, so it needn't be nearer the real one than the gap without."], "values": {"mean_charges_e": {"Sb": 2.29, "F": -0.76}, "mean_basin_volumes_Å3": {"Sb": 19.2, "F": 16.7}}, "structure": {"origin_choice": 2, "cell": {"a": 5.998, "c": 4.981}, "sites": [["Sb", "2c", 0.25, 0.25, 0.0684], ["F", "2c", 0.25, 0.25, 0.6859], ["F", "4d", 0, 0, 0]], "relaxed_in": "r²SCAN+rVV10", "starting_structure": "a calculated one from the Open Quantum Materials Database"}, "ground_state": {"method": "r²SCAN+rVV10", "program": "our DFT code", "energy_above_hull_meV_per_atom": 94, "magnetic_order": "none"}, "notes_on_the_results": {"notes": ["The basins leave out 23% of the cell, where the density is under 0.001 electrons per bohr³.", "The remaining notes are on the crystal's structure and ground state.", "The crystal lies 94 meV per atom above another structure of this formula, a measured one (COD 1527327) in space group Ama2."]}, "run_times": {"this_property": ["Our DFT code, r²SCAN+rVV10 single point with Bader charges (8 atoms, 200 k-points): 11 s on 4 vCPUs (AMD EPYC)."]}}